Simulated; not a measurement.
{"material": "amorphous La₀.₇Y₀.₃O₁.₂₉N₀.₁₄ on 4H-SiC", "family": "amorphous insulators on GaN and silicon carbide", "design": {"channel": "4H-SiC", "host": "La", "guest": "Y", "share": 0.3, "nitrogen": 0.1}, "what": "one cell of amorphous La₀.₇Y₀.₃O₁.₂₉N₀.₁₄", "formula": "La28Y12N6O51", "method": "Quenched from the melt with the learned potential PET-MAD, which also gave the vibrations, and relaxed with its cell in r²SCAN (our DFT code). The gap with vibrations is from one snapshot, so its difference from the gap at rest is noisy. A gap is at Γ. It passes over one filled level for every 20 anions, and up to as many empty ones that are spread over fewer than ten atoms. The optical permittivity is from r²SCAN in VASP.", "check_against_measurements": {"summary": "Barriers for holes were compared with 18 photoemission values from three groups, mostly of simple oxides on GaN. A change of insulator within one group's values was 0.63 eV off, against 1.03 eV for predicting no change, but among the metal oxides alone it was hardly better than predicting no change. Barriers for electrons failed the same check (1.6 eV off, no better than no change), and oxynitrides, the interface's own dipole and the other properties are unchecked.", "properties": {"barrier for holes": {"bar": "missed, with an error in a change of 0.63 eV, where 0.5 was allowed and predicting no change gives 1.03", "least_change_taken_as_resolved": "0.65 eV"}}, "failed": {"barrier for electrons": "an error in a change of 1.63 eV, against a bar of 0.50 and 1.60 for predicting no change"}}, "known_limit": "Against 12 measured cases on GaN and SiC, ten of this method's conduction edges were within about 0.8 eV, as often high as low. MgO's was about 3 eV too low, and that of an oxide of Al and Ti 1.5 eV too high. So a change in the barrier for electrons between insulators was no better than predicting none.", "caveats": ["By our own rule, a cell is partly crystallised if its cations' strongest Bragg peak is over half a perfect crystal's. Glassy ones have 0.15 to 0.4 of it, and some lie between.", "The hybrid's gaps of these glasses can miss those of real films by about 2 eV either way. Silica's is 9.9 eV against a measured 8.9 (Afanas'ev and Stesmans, 2000), and MgO's barriers on GaN are 2.3 eV for holes and 0.1 for electrons, against a measured 1.2 and 2.8 (Supardan and colleagues, 2019)."], "quench_ps": 13.8, "partly_crystallised": false, "density_g_cm3": 5.483, "optical_permittivity_zz": 4.171, "gap_ev": {"r2scan": 2.617, "hse06": 3.396, "dielectric_dependent_pbe0": 4.044, "dielectric_dependent_pbe0_with_vibrations": 3.649}, "cations": {"La": {"anions_around": 5.679, "median_bond_angstrom": 2.447}, "Y": {"anions_around": 5.5, "median_bond_angstrom": 2.268}}, "largest_force_left_ev_angstrom": 0.055, "structure_from_learned_potential": {"lattice_angstrom": [[12.079, 0.0, 0.0], [0.0, 12.079, 0.0], [0.0, 0.0, 12.079]], "sites_fractional": [["O", 0.4807, 0.357, 0.0834], ["O", 0.5979, 0.6994, 0.4844], ["O", 0.7522, 0.1617, 0.2047], ["O", 0.2272, 0.2938, 0.3376], ["La", 0.9632, 0.8671, 0.5401], ["Y", 0.0295, 0.6716, 0.9327], ["O", 0.2884, 0.6424, 0.5519], ["La", 0.8102, 0.111, 0.5861], ["La", 0.8485, 0.0571, 0.0681], ["O", 0.0226, 0.0191, 0.1482], ["O", 0.885, 0.4826, 0.4051], ["La", 0.9939, 0.386, 0.6138], ["O", 0.662, 0.2545, 0.9588], ["O", 0.4227, 0.4185, 0.5429], ["O", 0.9713, 0.3193, 0.1896], ["La", 0.3443, 0.0842, 0.9386], ["Y", 0.1449, 0.6668, 0.6668], ["O", 0.3198, 0.3611, 0.858], ["La", 0.1695, 0.1711, 0.4617], ["Y", 0.3314, 0.3261, 0.1892], ["O", 0.4512, 0.6555, 0.0051], ["O", 0.6646, 0.4995, 0.9662], ["La", 0.5121, 0.3812, 0.8982], ["N", 0.4056, 0.4838, 0.2779], ["La", 0.5341, 0.3624, 0.389], ["La", 0.3033, 0.6423, 0.1882], ["Y", 0.6013, 0.6435, 0.8661], ["O", 0.4434, 0.8787, 0.5385], ["La", 0.2609, 0.8309, 0.4567], ["O", 0.9304, 0.8088, 0.0176], ["O", 0.1838, 0.386, 0.0815], ["Y", 0.7904, 0.7444, 0.1312], ["Y", 0.5941, 0.2231, 0.1298], ["La", 0.0939, 0.1935, 0.0891], ["La", 0.5698, 0.5309, 0.143], ["La", 0.3342, 0.3115, 0.6745], ["Y", 0.0004, 0.6306, 0.3864], ["N", 0.6987, 0.7488, 0.7392], ["La", 0.8198, 0.6281, 0.6481], ["O", 0.2845, 0.1518, 0.1122], ["O", 0.7538, 0.9141, 0.1755], ["Y", 0.5278, 0.7937, 0.354], ["La", 0.564, 0.8987, 0.0161], ["La", 0.8294, 0.8508, 0.8403], ["La", 0.6399, 0.1176, 0.8222], ["O", 0.0683, 0.8118, 0.3794], ["O", 0.1771, 0.3477, 0.5628], ["O", 0.5201, 0.253, 0.7438], ["O", 0.3131, 0.145, 0.5905], ["O", 0.7277, 0.9882, 0.9371], ["O", 0.1645, 0.121, 0.9041], ["N", 0.9896, 0.5027, 0.9784], ["O", 0.4548, 0.7237, 0.7683], ["O", 0.5059, 0.9646, 0.8386], ["O", 0.7906, 0.2236, 0.7415], ["La", 0.8277, 0.3223, 0.3192], ["La", 0.7261, 0.0199, 0.3276], ["O", 0.5433, 0.9742, 0.3399], ["O", 0.8539, 0.7132, 0.4773], ["La", 0.0162, 0.1419, 0.7888], ["O", 0.69, 0.7546, 0.983], ["N", 0.6754, 0.4306, 0.2708], ["O", 0.0457, 0.3382, 0.7925], ["O", 0.9629, 0.7127, 0.7605], ["Y", 0.0403, 0.4816, 0.1577], ["Y", 0.7253, 0.5897, 0.3874], ["O", 0.6483, 0.692, 0.2457], ["O", 0.5621, 0.5013, 0.748], ["O", 0.1388, 0.8363, 0.6124], ["O", 0.2909, 0.0251, 0.3948], ["O", 0.936, 0.1903, 0.9573], ["O", 0.9312, 0.6654, 0.2154], ["O", 0.627, 0.0253, 0.6289], ["O", 0.8271, 0.4521, 0.7242], ["O", 0.4708, 0.2099, 0.2762], ["O", 0.0436, 0.5695, 0.562], ["La", 0.0608, 0.8304, 0.1786], ["La", 0.4814, 0.6006, 0.5985], ["O", 0.9962, 0.1934, 0.5808], ["O", 0.9065, 0.9825, 0.7103], ["N", 0.3587, 0.8022, 0.2835], ["La", 0.2516, 0.4761, 0.4275], ["O", 0.1838, 0.6093, 0.8383], ["La", 0.8445, 0.3797, 0.9097], ["La", 0.6664, 0.3602, 0.6491], ["Y", 0.1573, 0.4311, 0.9034], ["La", 0.466, 0.0629, 0.5078], ["N", 0.1506, 0.5719, 0.2874], ["O", 0.7014, 0.2343, 0.4707], ["O", 0.3534, 0.9139, 0.0152], ["O", 0.1672, 0.7248, 0.0506], ["La", 0.3223, 0.7486, 0.9103], ["O", 0.8747, 0.001, 0.4393], ["O", 0.6532, 0.49, 0.5186], ["Y", 0.5543, 0.8619, 0.6886], ["La", 0.3775, 0.0186, 0.2249], ["O", 0.5149, 0.0748, 0.0686]]}, "structure_after_r2scan": {"lattice_angstrom": [[11.895, 0.088, -0.059], [0.088, 12.169, -0.012], [-0.059, -0.012, 12.253]], "sites_fractional": [["O", 0.4745, 0.3582, 0.0811], ["O", 0.597, 0.6325, 0.4777], ["O", 0.7581, 0.1669, 0.2061], ["O", 0.2212, 0.297, 0.3341], ["La", 0.957, 0.8647, 0.5389], ["Y", 0.0272, 0.671, 0.94], ["O", 0.277, 0.637, 0.5575], ["La", 0.8015, 0.1167, 0.5798], ["La", 0.8443, 0.0605, 0.0684], ["O", 0.0175, 0.0214, 0.148], ["O", 0.9099, 0.497, 0.3178], ["La", 0.9783, 0.3891, 0.6101], ["O", 0.6624, 0.2631, 0.9625], ["O", 0.4396, 0.4247, 0.5515], ["O", 0.9746, 0.3045, 0.1929], ["La", 0.3455, 0.0796, 0.9486], ["Y", 0.1321, 0.6642, 0.671], ["O", 0.3155, 0.3687, 0.8524], ["La", 0.169, 0.1784, 0.4551], ["Y", 0.3304, 0.3217, 0.1895], ["O", 0.4502, 0.6327, 0.001], ["O", 0.6672, 0.5044, 0.9724], ["La", 0.5051, 0.3943, 0.9023], ["N", 0.4036, 0.4744, 0.2804], ["La", 0.5329, 0.3511, 0.3885], ["La", 0.3031, 0.636, 0.1964], ["Y", 0.6054, 0.6477, 0.8706], ["O", 0.4639, 0.8458, 0.5414], ["La", 0.2613, 0.833, 0.4624], ["O", 0.9299, 0.8152, 0.0102], ["O", 0.1813, 0.3783, 0.0815], ["Y", 0.7906, 0.7514, 0.1299], ["Y", 0.5986, 0.233, 0.1321], ["La", 0.0941, 0.1907, 0.0908], ["La", 0.5682, 0.5276, 0.1497], ["La", 0.3359, 0.3148, 0.6725], ["Y", 0.0061, 0.6425, 0.3787], ["N", 0.6969, 0.7588, 0.7373], ["La", 0.8135, 0.6316, 0.6452], ["O", 0.2839, 0.1441, 0.12], ["O", 0.735, 0.9183, 0.1597], ["Y", 0.5355, 0.7764, 0.3719], ["La", 0.5732, 0.9094, 0.0173], ["La", 0.8341, 0.8572, 0.8352], ["La", 0.6389, 0.1306, 0.8226], ["O", 0.0746, 0.8193, 0.384], ["O", 0.1709, 0.3452, 0.5612], ["O", 0.5212, 0.2701, 0.7502], ["O", 0.3304, 0.1563, 0.575], ["O", 0.733, 0.9958, 0.9267], ["O", 0.1612, 0.1179, 0.9055], ["N", 0.9843, 0.5054, 0.9919], ["O", 0.4532, 0.7344, 0.783], ["O", 0.4979, 0.9828, 0.8455], ["O", 0.7878, 0.2358, 0.7312], ["La", 0.8447, 0.3139, 0.3276], ["La", 0.719, 0.0233, 0.3205], ["O", 0.5439, 0.9579, 0.3455], ["O", 0.8488, 0.7046, 0.4697], ["La", 0.0095, 0.1496, 0.7993], ["O", 0.6921, 0.76, 0.9795], ["N", 0.67, 0.4126, 0.2711], ["O", 0.0453, 0.3391, 0.7885], ["O", 0.9604, 0.7139, 0.7608], ["Y", 0.0354, 0.471, 0.1708], ["Y", 0.7406, 0.5695, 0.3774], ["O", 0.6591, 0.6824, 0.2478], ["O", 0.5648, 0.5147, 0.7479], ["O", 0.1339, 0.8305, 0.6141], ["O", 0.287, 0.0203, 0.3924], ["O", 0.9316, 0.1939, 0.9583], ["O", 0.9417, 0.7105, 0.2188], ["O", 0.6228, 0.0287, 0.6433], ["O", 0.8169, 0.4684, 0.7441], ["O", 0.4693, 0.2086, 0.2732], ["O", 0.028, 0.5707, 0.56], ["La", 0.0689, 0.8404, 0.1793], ["La", 0.4643, 0.6181, 0.6108], ["O", 0.9568, 0.2306, 0.5057], ["O", 0.9109, 0.9944, 0.6996], ["N", 0.3675, 0.7856, 0.2994], ["La", 0.2527, 0.4736, 0.4282], ["O", 0.1773, 0.6081, 0.8409], ["La", 0.8351, 0.3908, 0.9193], ["La", 0.6649, 0.3786, 0.6535], ["Y", 0.1518, 0.4298, 0.9072], ["La", 0.4834, 0.0638, 0.5051], ["N", 0.1541, 0.5695, 0.2898], ["O", 0.6523, 0.1762, 0.456], ["O", 0.3607, 0.9099, 0.0298], ["O", 0.1684, 0.7223, 0.0524], ["La", 0.3205, 0.7423, 0.9241], ["O", 0.857, 0.9926, 0.4453], ["O", 0.7733, 0.4399, 0.5103], ["Y", 0.5488, 0.8722, 0.7041], ["La", 0.3827, 0.0119, 0.2301], ["O", 0.5222, 0.082, 0.0745]]}, "run_times": ["r²SCAN and HSE06 on the channel's crystal in our DFT code (8 atoms): 8 s on 16 vCPUs (Intel Xeon).", "melt, quench and vibrations of the glass with PET-MAD, 6 runs (97 atoms): 717 to 2,381 s each on 4 vCPUs (AMD EPYC, Intel Xeon).", "r²SCAN relaxation of the glass in our DFT code, 6 runs (97 atoms): 294 to 892 s each on 16 vCPUs (AMD EPYC, Intel Xeon).", "levels of the glass in our DFT code, once with HSE06 and twice with dielectric-dependent PBE0, 6 runs (97 atoms): 298 to 905 s each on 16 vCPUs (AMD EPYC, Intel Xeon).", "melt and quench of the insulator on the channel with PET-MAD, 10 runs (267 atoms): 892 to 1,541 s each on 16 vCPUs (AMD EPYC, Intel Xeon).", "r²SCAN relaxation of the stack in our DFT code, 10 runs (363 atoms): 247 to 696 s each on 16 vCPUs (AMD EPYC, Intel Xeon)."]}